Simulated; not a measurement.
{"material": "amorphous Ge₃₈Sb₁₁Se₅₁", "family": "infrared chalcogenide glasses", "design": {"base": "Se", "second": "Sb", "second_percent": 11, "third": "Ge", "third_percent": 38, "fourth": null, "fourth_percent": 0}, "nominal_atomic_percent": {"Ge": 38.0, "Sb": 11.0, "Se": 51.0}, "method": "One cell of this glass, which learned potentials quenched from the melt and DFT then relaxed. One cell's values scatter about the glass's. The melts were cooled under a load, which was chosen to bring six trial glasses near their measured densities. So fast a quench leaves more disorder than a real glass has, and the composition may really crystallise or unmix. VASP then calculated the cells in r²SCAN+rVV10 at one k-point, without spin. A cell counts as relaxed if no force is over 0.15 eV/Å. A learned potential proposes how the ions follow a strain or a field, and directions in which it slides are pinned. That can leave one cell's modulus a fifth too high. The moduli are Voigt's averages, an upper bound. Neighbours are counted within 0.4 Å of the sum of their covalent radii but not across four-membered rings, and their means are over the atoms. The mean bond length averages each kind of bond's median. The formation energy is from the elements' crystals and molecules, whose runs had their own cutoff and k-meshes, with no correction. The electrons' responses are plain r²SCAN's. The spectrum is of independent electrons on a finer mesh, with the empty bands raised by HSE06's shift. Tauc's line is fitted where α is 100,000 to 400,000 per cm. The index is at 1550 nm, from that spectrum alone. The index leaves out the defects' absorption, below the Tauc gap or under 0.25 eV in r²SCAN. A nearly gapless cell's index can be a fifth from the others'.", "check_against_measurements": {"summary": "Against measurements on chalcogenide films and glasses, this method's mean error, and its root-mean-square error in a change, were: density 3% low and 4% (32 cases, and 1 with no value); Young's modulus 14% low and 20% (32 cases); index 7% high and 11% (18 cases); dielectric constant κ 4% high and 24% (8 cases, and 2 with no value); Tauc gap 22% low and 29% (27 cases). Over amorphous materials of all sorts, they were 1% high and 2% for 50 bond lengths, and 1% high and 13% for 53 coordination numbers. Between like materials the Tauc gap did no better than predicting no change. There were too few cases to judge dielectric constant κ. No formation energy or thermal conductivity was compared.", "properties": {"density": {"bar": "met", "least_change_taken_as_resolved": "10%"}, "Young's modulus": {"bar": "missed, with an error in a change of 20%, against a bar of 13% and 44% for predicting no change", "least_change_taken_as_resolved": "22%"}, "refractive index": {"bar": "missed, with an error in a change of 11%, against a bar of 3.5% and 22% for predicting no change", "least_change_taken_as_resolved": "13%"}, "mean bond length": {"bar": "missed, with an error in a change of 2.7% among films, against a bar of 2% and 22% for predicting no change", "least_change_taken_as_resolved": "4%"}, "mean coordination number": {"bar": "missed, with an error in a change of 13% (15% among films), against a bar of 10% and 69% for predicting no change", "least_change_taken_as_resolved": "17%"}}, "failed": {"Tauc gap, between like materials": "an error in a change of 29%, against a bar of 9% and 24% for predicting no change"}}, "atoms_in_the_cell": {"Ge": 37, "Sb": 10, "Se": 50}, "density_g_per_cm3": 4.912, "youngs_modulus_gpa": 27.034, "mean_coordination": 2.866, "mean_bond_length_angstrom": 2.534, "formation_energy_ev_per_atom": -0.13, "static_dielectric_constant": 20.864, "refractive_index": 3.438, "tauc_gap_ev": 1.169, "bulk_modulus_gpa": 20.561, "shear_modulus_gpa": 10.553, "electronic_dielectric_constant": 10.561, "hse06_gap_between_levels_at_gamma_ev": 0.818, "failures": [], "structure_from_the_learned_potential": {"cubic_cell_side_angstrom": 13.798, "positions_angstrom": {"Ge": [[12.069, 6.593, 9.154], [8.037, 6.842, 10.051], [6.312, 10.863, 4.278], [5.661, 3.453, 4.56], [9.765, 3.618, 9.949], [7.823, 4.701, 1.602], [0.335, 13.506, 8.15], [5.745, 4.376, 10.28], [1.552, 2.266, 1.143], [5.969, 12.365, 0.473], [9.307, 8.097, 6.444], [8.667, 2.452, 6.812], [12.595, 5.722, 5.334], [13.161, 11.368, 10.983], [3.501, 13.59, 0.814], [7.645, 5.072, 4.056], [6.806, 8.623, 1.35], [10.728, 9.298, 9.817], [3.846, 8.933, 13.423], [7.263, 0.506, 11.571], [3.681, 5.453, 1.114], [9.713, 1.803, 3.233], [4.568, 12.629, 6.736], [1.435, 5.258, 8.929], [0.803, 7.932, 6.682], [12.004, 4.062, 1.708], [1.903, 11.959, 13.47], [3.528, 9.392, 5.532], [12.167, 1.866, 5.992], [4.44, 12.524, 10.445], [8.905, 11.758, 2.124], [3.204, 8.53, 3.183], [6.267, 1.451, 8.344], [0.418, 10.021, 0.37], [5.369, 6.162, 7.139], [3.964, 1.189, 7.333], [12.248, 9.381, 3.416]], "Sb": [[8.805, 7.546, 3.516], [0.861, 7.97, 2.04], [11.987, 12.064, 4.962], [12.607, 13.028, 2.224], [9.987, 13.321, 9.055], [6.878, 10.151, 8.23], [13.422, 3.016, 11.211], [5.632, 3.735, 0.332], [3.079, 3.119, 5.618], [2.047, 6.986, 13.4]], "Se": [[9.674, 3.225, 0.981], [4.666, 6.622, 2.961], [6.847, 8.363, 6.26], [11.992, 10.54, 1.154], [11.418, 7.05, 3.223], [12.2, 0.897, 9.014], [1.98, 0.476, 2.636], [13.126, 2.354, 0.094], [6.85, 1.514, 5.405], [2.966, 1.735, 13.152], [6.885, 12.861, 2.854], [6.974, 12.178, 6.486], [2.236, 0.797, 9.076], [13.19, 4.43, 8.121], [3.895, 11.719, 4.591], [1.704, 4.603, 11.2], [12.218, 7.787, 6.782], [1.62, 7.638, 8.906], [5.273, 2.31, 2.456], [8.766, 8.73, 11.19], [6.973, 12.089, 10.758], [9.554, 6.249, 8.257], [0.092, 11.191, 8.722], [10.325, 0.186, 5.738], [9.666, 10.227, 7.708], [8.33, 10.427, 0.297], [9.529, 1.23, 11.113], [0.319, 13.183, 12.114], [5.458, 1.828, 10.774], [1.174, 10.044, 5.798], [3.179, 10.659, 11.803], [6.732, 3.977, 7.951], [4.114, 10.212, 1.636], [10.731, 11.57, 11.045], [5.893, 7.915, 12.965], [7.223, 0.688, 0.079], [4.069, 10.982, 8.418], [1.848, 4.296, 2.288], [11.424, 4.635, 11.539], [13.546, 9.228, 11.96], [12.281, 2.047, 3.345], [1.303, 6.259, 5.125], [0.325, 0.172, 5.816], [3.421, 4.298, 7.994], [10.224, 13.573, 1.331], [8.002, 4.818, 11.415], [8.718, 6.834, 0.894], [9.584, 4.036, 5.064], [5.725, 7.181, 9.432], [9.828, 10.627, 4.043]]}}, "structure_relaxed_by_dft": {"cubic_cell_side_angstrom": 13.847, "positions_angstrom": {"Ge": [[11.913, 6.78, 9.236], [7.873, 6.915, 10.026], [6.334, 10.974, 4.174], [5.478, 3.805, 4.614], [9.695, 3.863, 10.008], [7.999, 4.98, 1.84], [0.363, 13.273, 8.15], [5.518, 4.337, 10.543], [1.614, 2.355, 1.129], [6.041, 12.447, 0.304], [9.18, 8.198, 6.374], [8.879, 2.635, 6.801], [12.758, 5.698, 5.345], [13.201, 11.282, 11.052], [3.538, 13.693, 0.876], [7.901, 5.307, 4.388], [7.114, 8.683, 1.392], [10.662, 9.343, 9.709], [4.112, 9.008, 13.408], [7.258, 0.558, 11.439], [3.907, 5.519, 1.084], [9.716, 1.822, 3.347], [4.468, 12.652, 6.674], [1.183, 5.097, 9.059], [0.818, 7.878, 6.846], [12.052, 3.979, 2.059], [1.934, 11.908, 13.606], [3.505, 9.328, 5.408], [12.597, 1.802, 6.076], [4.446, 12.571, 10.388], [8.856, 12.027, 2.03], [3.126, 8.538, 3.029], [6.219, 1.577, 8.039], [0.435, 9.893, 0.233], [4.997, 6.015, 7.305], [3.785, 1.114, 7.316], [13.137, 9.552, 3.439]], "Sb": [[9.268, 7.61, 3.569], [0.971, 7.694, 1.645], [11.86, 11.661, 4.827], [12.627, 12.859, 2.265], [10.121, 13.404, 8.811], [6.825, 10.22, 8.121], [13.08, 3.077, 11.425], [5.927, 3.896, 0.415], [2.709, 2.94, 5.702], [2.492, 6.964, 13.166]], "Se": [[9.724, 3.306, 1.206], [4.738, 6.729, 2.977], [6.743, 8.392, 6.197], [12.116, 10.372, 1.213], [11.877, 7.304, 3.404], [12.464, 0.625, 9.24], [1.996, 0.611, 2.688], [13.143, 2.402, 0.274], [6.835, 1.803, 5.497], [3.002, 1.755, 13.199], [6.757, 13.044, 2.709], [6.898, 12.311, 6.406], [2.208, 0.6, 9.123], [12.943, 4.388, 8.288], [3.801, 11.703, 4.553], [1.439, 4.452, 11.353], [12.272, 7.754, 6.861], [1.531, 7.481, 9.091], [5.571, 2.455, 2.487], [8.713, 8.812, 11.102], [6.992, 12.161, 10.714], [9.444, 6.383, 8.231], [0.178, 10.995, 8.837], [10.283, 0.549, 6.214], [9.647, 10.343, 7.598], [8.262, 10.663, 0.205], [9.488, 1.316, 10.84], [0.319, 13.08, 12.224], [5.347, 1.768, 10.771], [1.216, 10.024, 5.999], [3.255, 10.679, 11.835], [6.497, 4.123, 8.19], [4.21, 10.232, 1.608], [10.813, 11.47, 11.044], [6.165, 7.939, 13.065], [7.346, 0.722, 13.762], [4.062, 10.98, 8.365], [2.035, 4.386, 2.249], [11.209, 4.787, 11.811], [13.613, 9.101, 11.914], [12.342, 1.787, 3.47], [1.427, 6.295, 5.237], [0.313, 13.6, 5.815], [3.155, 4.134, 8.058], [10.384, 13.639, 1.206], [7.866, 4.917, 11.477], [9.063, 6.984, 0.875], [9.934, 3.982, 4.92], [5.56, 7.289, 9.504], [9.438, 10.912, 3.99]]}}, "run_times": ["melt and quench on a learned NEP in LAMMPS, and an anneal on PET-MAD-S 1.6, 6 runs (96 to 104 atoms): 1,081 to 1,480 s each on 4 vCPUs (AMD EPYC).", "r²SCAN+rVV10 relaxation in VASP, 6 runs (96 to 104 atoms): 306 to 1,701 s each on 16 vCPUs (AMD EPYC).", "r²SCAN response to a field in VASP, 3 runs (96 to 101 atoms): 2,697 to 3,590 s each on 16 vCPUs (AMD EPYC).", "r²SCAN+rVV10 force constants in VASP, 3 runs (96 to 101 atoms): 437 to 1,092 s each on 16 vCPUs (AMD EPYC, Intel Xeon).", "r²SCAN+rVV10 elastic constants in VASP, 5 runs (96 to 104 atoms): 663 to 1,165 s each on 16 vCPUs (AMD EPYC, Intel Xeon).", "HSE06 levels in VASP, 4 runs (96 to 104 atoms): 120 to 319 s each on 16 vCPUs (AMD EPYC).", "r²SCAN optical spectrum in VASP, 4 runs (96 to 104 atoms): 382 to 696 s each on 16 vCPUs (AMD EPYC, Intel Xeon).", "r²SCAN response to a field in VASP, with no result: 108 s on 16 vCPUs (AMD EPYC).", "r²SCAN+rVV10 elastic constants in VASP, with no result: 1,549 s on 16 vCPUs (AMD EPYC)."]}